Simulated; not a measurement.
{"formula": "In2BiSb", "space_group": "I-42d", "property": "surface energy and work function", "of": {"face": "(1 0 1)", "terminations": ["In, with Bi at 0.74 Å beneath it as cut", "Bi, with In at 0.79 Å beneath it as cut"]}, "method": {"name": "r²SCAN+rVV10 on a slab", "program": "dft", "known_error": "In our r²SCAN tests, work functions were 0.2 eV too low on average and up to 0.7 (37 faces of 16 crystals), and five elements' mean surface energies within 21% of measurement; compounds' are untested."}, "notes": ["The surface stress is rough: in our test on one face of a metal, it went from 0.8 to 1.9 N/m with the mesh and the thickness.", "The cut breaks 6.1 In–Bi (2.90 Å) and 2.0 In–Sb (2.83 Å) bonds per nm², for the two new faces together.", "The slab's two sides differ, so its energy and stress are their means, and any pair of numbers is in the order of the terminations.", "The slab is bare and stoichiometric. A learned potential (PET-OMat) chose its cut and starting positions, from which r²SCAN+rVV10 relaxed it, with its middle held. A reconstruction may have been missed, and no other thickness was tried.", "The values leave out spin–orbit coupling."], "caution": "Some of these results are doubtful; see the notes after them.", "values": {"mean_surface_energy_J_per_m2": 0.69, "work_function_eV": [4.55, 4.41], "mean_tensile_surface_stress_averaged_over_directions_N_per_m": 1.5, "outer_atoms_move_out_from_slab_middle_A": [{"In": -0.94}, {"Bi": -0.14}]}, "structure": {"cell": {"a": 6.619, "c": 13.223}, "sites": [["In", "8d", 0.2589, 0.25, 0.125], ["Bi", "4a", 0, 0, 0], ["Sb", "4b", 0, 0, 0.5]], "relaxed_in": "r²SCAN+rVV10", "starting_structure": "a calculated one from the Alexandria database", "slab": {"atoms": 24, "thickness_A": 17.8, "surface_cell": {"a": 6.62, "b": 8.1, "gamma": 114.1}}}, "ground_state": {"method": "r²SCAN+rVV10", "program": "dft", "energy_above_hull_meV_per_atom": 2, "magnetic_order": "none"}, "notes_on_the_results": {"notes": ["Relaxing moves In atoms by up to 1.7 Å, so the values are of a face that has rearranged, and may no longer end as it was cut.", "Another cut of this face gives 0.58 J/m², as the mean of its two sides.", "Another cut of this face gives 0.67 J/m², as the mean of its two sides.", "The remaining notes are on the crystal's structure and ground state.", "The ground state's bands, in r²SCAN+rVV10, touch or overlap only slightly, and that functional can close a real gap."]}, "run_times": {"this_property": ["The learned potential PET-OMat, first guess at the structure, which DFT may not use (8 atoms): 7 s on 4 vCPUs (AMD EPYC).", "The learned potential PET-OMat, screening and relaxations of candidate slabs, 3 runs (at most 112 atoms): from 49 s (1 face) to 7.0 min (13 faces) on 16 vCPUs, summing to 8.8 min.", "r²SCAN+rVV10 relaxation in a fixed cell (24 atoms, 25 k-points, cell with vacuum, 5 steps): 6 s on one H100 GPU.", "r²SCAN+rVV10 relaxation in a fixed cell (16 atoms, 36 k-points, cell with vacuum, 5 steps): 88 s on 4 vCPUs (Intel Xeon 6975P-C).", "r²SCAN+rVV10 single point, 5 runs: from 38 s (8 atoms, 686 k-points) to 2.9 min (24 atoms, 49 k-points, cell with vacuum) on 4 vCPUs, summing to 10 min.", "r²SCAN+rVV10 single point with band energies (24 atoms, 49 k-points, bands at 20 k-points, cell with vacuum): 6 s on one H100 GPU.", "r²SCAN+rVV10 single point with band energies, 2 runs (cell with vacuum): 66 s (16 atoms, 81 k-points, bands at 16 k-points) and 7.3 min (48 atoms, 36 k-points, bands at 17 k-points) on 16 vCPUs (Intel Xeon).", "r²SCAN+rVV10 relaxation in a fixed cell, 3 runs (cell with vacuum): from 85 s (24 atoms, 30 k-points, 7 steps) to 3.7 min (48 atoms, 15 k-points, 7 steps) on 16 vCPUs, summing to 8.1 min.", "r²SCAN+rVV10 single point, 5 runs: from 54 s (24 atoms, 63 k-points, cell with vacuum) to 5.0 min (48 atoms, 35 k-points, cell with vacuum) on 16 vCPUs, summing to 14 min.", "Together these used 11 vCPU-hours and 12 s of an H100.", "These runs were for 5 cuts of its faces together."]}}